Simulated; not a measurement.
{"material": "amorphous Al₅₀Hf₃₃Y₁₇ oxide", "nominal_atomic_percent": {"Al": 18.76, "Hf": 12.38, "O": 62.48, "Y": 6.38}, "how_its_cells_were_made": "The learned potential PET-MAD-S 1.6 cooled 6 melts of about 97 atoms (starting temperature 4000 to 4300 K) at 87 to 94 K/ps, with its pressure corrected to DFT's, to 45% of their starting temperature, and then to 300 K in a few ps. VASP, in r²SCAN+rVV10 without spin, then relaxed each glass's atoms and volume at 0 K. Springs kept the hot anions from pairing. So fast a quench leaves more disorder than a real glass has, and the composition may really crystallise or unmix.", "cell": "Number 1 of 6. One cell's values scatter about the glass's.", "atoms_in_the_cell": {"Al": 18, "Hf": 12, "O": 60, "Y": 6}, "structure": {"method": "A learned potential's quench, last relaxed in r²SCAN+rVV10 by our DFT code.", "cubic_cell_side_angstrom": 10.416, "positions_angstrom": {"Al": [[7.89, 1.48, 3.23], [0.11, 6.15, 6.1], [2.93, 5.32, 5.3], [5.51, 5.64, 3.69], [6.72, 8.59, 2.81], [3.65, 5.73, 9.72], [2.79, 2.73, 7.11], [2.07, 7.5, 7.75], [5.41, 7.36, 7.89], [0.52, 5.59, 9.31], [7.51, 6.77, 5.4], [7.72, 9.99, 0.68], [0.57, 9.47, 9.2], [5.77, 4.1, 8.21], [5.33, 2.97, 2.42], [9.59, 8.87, 4.53], [1.37, 0.19, 5.48], [5.97, 0.55, 8.83]], "Hf": [[7.69, 2.99, 0.04], [0.45, 2.41, 9.7], [3.61, 2.42, 10.29], [9.98, 7.74, 1.25], [8.69, 4.17, 7.33], [1.72, 5.1, 1.81], [8.84, 4.72, 3.0], [5.86, 2.33, 5.84], [8.6, 7.76, 8.45], [3.63, 9.96, 7.44], [1.85, 7.94, 3.7], [0.53, 3.05, 4.68]], "O": [[2.45, 9.24, 5.3], [9.2, 2.72, 3.46], [5.66, 7.19, 2.92], [9.72, 6.66, 9.95], [7.42, 4.53, 8.95], [4.62, 5.28, 5.11], [9.72, 2.7, 6.28], [10.05, 4.89, 4.89], [6.81, 3.96, 6.59], [5.82, 9.81, 3.72], [7.34, 5.49, 4.17], [7.91, 8.32, 4.5], [1.75, 7.21, 1.57], [4.36, 7.06, 0.14], [0.06, 5.1, 7.72], [2.22, 3.0, 8.73], [6.75, 1.25, 7.42], [3.76, 7.89, 7.35], [0.17, 7.53, 4.98], [2.21, 3.71, 5.74], [6.8, 7.25, 9.06], [0.32, 8.09, 7.97], [7.42, 1.24, 4.93], [6.92, 2.34, 2.04], [5.0, 2.52, 4.07], [9.52, 2.05, 0.75], [1.91, 6.34, 6.36], [7.17, 0.88, 10.05], [4.2, 0.81, 9.08], [7.94, 4.65, 1.23], [9.03, 2.74, 8.76], [0.13, 8.97, 3.02], [2.41, 5.97, 3.71], [8.7, 6.37, 6.67], [2.1, 6.36, 9.14], [8.24, 9.24, 7.24], [2.86, 9.37, 2.62], [5.33, 4.69, 2.25], [1.82, 1.53, 0.5], [3.25, 4.44, 0.45], [10.07, 10.26, 5.49], [8.91, 9.07, 10.07], [4.51, 3.05, 7.26], [5.57, 3.09, 9.78], [6.3, 9.05, 1.09], [4.19, 1.84, 1.69], [10.23, 5.91, 2.27], [0.16, 0.63, 8.66], [0.63, 4.36, 0.11], [5.54, 9.39, 8.05], [4.67, 0.53, 5.9], [8.46, 0.07, 2.29], [8.14, 7.59, 1.97], [6.19, 7.4, 6.3], [4.81, 5.59, 8.39], [1.21, 3.58, 2.86], [0.81, 9.35, 0.53], [1.48, 1.23, 4.06], [2.21, 1.07, 6.76], [2.32, 9.2, 8.83]], "Y": [[6.5, 9.62, 5.85], [8.96, 0.89, 7.22], [3.09, 8.73, 0.59], [3.99, 0.49, 3.68], [0.42, 0.71, 2.02], [6.43, 6.54, 0.81]]}}, "density": {"method": "The volume that VASP's r²SCAN+rVV10 gave after the learned potential's quench.", "known_error": "It was 4% from the measured density (root mean square) in 45 oxide glasses and dense films.", "g_per_cm3": 6.05}, "thermal_conductivity": {"method": "Calculated by the harmonic theory of Allen and Feldman, in r²SCAN+rVV10 without spin, by our plane-wave PAW DFT code. That relaxed the cell's atoms again at its volume, to 0.003 eV/Å, and found its force constants by perturbation theory, at 500 eV and Γ. They were interpolated to 4×4×4 wavevectors, with the long-ranged forces of the Born charges. A mode's diffusivity sums its couplings to the others by the heat flux, and we gave that sum's delta function a Gaussian's standard deviation of 1.3 meV, which is four spacings of the lower half of the modes. The modes have Bose–Einstein statistics, and the structure is frozen at every temperature. Anharmonicity, the long free paths of sound waves, any electrons' heat and a film's interfaces are left out.", "known_error": "It usually reads low, and it failed its check on films. For about 55 bulk oxide glasses at room temperature, it gave a median 0.8 of the measured value, and 0.65 to 1.1 for eight in ten. About a quarter of those were measured as diffusivities, which we multiplied by our own heat capacities. For 19 oxide and nitride films the median was 0.8 too, but that range was 0.5 to 1.6, and it predicted the changes between one laboratory's films no better than assuming none. In–Zn and In–Ga–Zn oxides read 0.45 to 0.75, and no oxide of Hf or Zr could be checked. Other temperatures are nearly unchecked, and the cold values can be much lower still, as Si₃N₄'s was at 100 K.", "at_300_k_w_per_m_k": 0.886, "along_x_y_and_z_at_300_k_w_per_m_k": [0.899, 0.911, 0.849], "by_temperature_w_per_m_k": {"100 K": 0.369, "150 K": 0.554, "200 K": 0.699, "250 K": 0.807, "300 K": 0.886, "400 K": 0.988, "500 K": 1.05, "600 K": 1.08}}, "dielectric_response": {"method": "Perturbation theory in r²SCAN+rVV10 by our DFT code, on a shifted 2×2×2 mesh, with the ions' part from the harmonic modes at Γ. One soft mode can dominate that part in a cell.", "known_error": "These weren't themselves checked against measurements. In 356 oxide cells both constants were a median 2% above those of a method in VASP, whose static constant erred by about 25% against measured oxides. That one was 1.6 to 1.8 times too high for five of nine films with much La or Zr, and only 0.4 to 0.6 of the four highest measured constants, those of Nb₂O₅, SrTa₂O₆, LaLuO₃ and a bismuth borate.", "electronic_dielectric_constant": 3.62, "static_dielectric_constant": 14.0, "mean_born_charges_e": {"Al": 2.85, "Hf": 4.79, "O": -2.19, "Y": 3.8}}, "run_times": ["r²SCAN+rVV10 relaxation, perturbation theory with a field and Allen–Feldman sums in our DFT code (96 atoms): 454 s on 16 vCPUs (AMD EPYC)."]}